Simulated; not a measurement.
{"material": "amorphous Sn₆₄W₂₀Al₁₆ oxide", "family": "amorphous oxide semiconductors", "design": {"base": "Sn", "second": "Al", "second_percent": 16, "third": "W", "third_percent": 20, "fourth": null, "fourth_percent": 0}, "nominal_atomic_percent": {"Al": 5.13, "O": 67.95, "Sn": 20.51, "W": 6.41}, "method": "One cell of this glass, which learned potentials quenched from the melt and DFT then relaxed. One cell's values scatter about the glass's. Springs kept the hot anions from pairing. So fast a quench leaves more disorder than a real glass has, and the composition may really crystallise or unmix. VASP then calculated the cells in r²SCAN+rVV10 at one k-point, without spin. A cell counts as relaxed if no force is over 0.15 eV/Å. A learned potential proposes how the ions follow a strain or a field, and directions in which it slides are pinned. That can leave one cell's modulus a fifth too high. The moduli are Voigt's averages, an upper bound. Neighbours are counted within 1.32 times the cation's usual distance to its three nearest anions, and their means are over the cations. The mean bond length averages each kind of bond's median. The formation energy is from the elements' crystals and molecules, whose runs had their own cutoff and k-meshes, with no correction. The electrons' responses are plain r²SCAN's. The spectrum is of independent electrons on a finer mesh, with the empty bands raised by HSE06's shift. Tauc's line is fitted where α is 30,000 to 200,000 per cm, and no gap is given where it ends well below the cells' lowest transitions. The index is at 633 nm, from ε∞ in a finite field, with that spectrum's dispersion.", "check_against_measurements": {"summary": "Against measurements on dense films and bulk glasses of oxides and oxynitrides, this method's mean error, and its root-mean-square error in a change, were: density 1% low and 5% (45 cases); Young's modulus 18% low and 21% (29 cases); index 1% high and 3% (34 cases); dielectric constant κ 3% low and 37% (76 cases); Tauc gap 13% low and 23% (31 cases, and 1 with no value). Over amorphous materials of all sorts, they were 1% high and 2% for 50 bond lengths, and 1% high and 13% for 53 coordination numbers. No formation energy or thermal conductivity was compared.", "properties": {"density": {"bar": "met", "least_change_taken_as_resolved": "12%"}, "Young's modulus": {"bar": "missed, with an error in a change of 21% (23% among films), against a bar of 11% and 64% for predicting no change", "least_change_taken_as_resolved": "26%"}, "refractive index": {"bar": "missed, with an error in a change of 4.1% among films, against a bar of 3.5% and 19% for predicting no change", "least_change_taken_as_resolved": "7%"}, "dielectric constant κ": {"bar": "missed, with an error in a change of 37% (45% among films), against a bar of 15% and 90% for predicting no change", "least_change_taken_as_resolved": "57%"}, "mean bond length": {"bar": "missed, with an error in a change of 2.7% among films, against a bar of 2% and 22% for predicting no change", "least_change_taken_as_resolved": "4%"}, "mean coordination number": {"bar": "missed, with an error in a change of 13% (15% among films), against a bar of 10% and 69% for predicting no change", "least_change_taken_as_resolved": "17%"}}}, "atoms_in_the_cell": {"Al": 4, "O": 67, "Sn": 20, "W": 7}, "density_g_per_cm3": 6.363, "youngs_modulus_gpa": 110.498, "mean_coordination": 5.516, "mean_bond_length_angstrom": 1.993, "formation_energy_ev_per_atom": -2.014, "static_dielectric_constant": 12.194, "refractive_index": 2.001, "tauc_gap_ev": 3.544, "bulk_modulus_gpa": 82.209, "shear_modulus_gpa": 43.299, "electronic_dielectric_constant": 3.834, "hse06_gap_between_levels_at_gamma_ev": 3.237, "failures": [], "structure_from_the_learned_potential": {"cubic_cell_side_angstrom": 10.845, "positions_angstrom": {"Al": [[10.182, 0.242, 7.616], [4.062, 0.25, 5.553], [10.431, 7.221, 2.386], [6.449, 0.841, 4.226]], "O": [[4.158, 9.353, 4.923], [7.526, 4.994, 4.134], [4.961, 3.854, 2.809], [4.84, 3.963, 10.034], [4.248, 7.067, 9.799], [5.885, 10.84, 5.834], [4.098, 10.043, 9.877], [3.754, 6.023, 1.58], [10.573, 0.303, 5.799], [2.486, 3.517, 1.372], [0.867, 6.53, 7.776], [6.38, 10.217, 8.45], [3.181, 5.451, 7.451], [0.565, 8.37, 1.422], [6.689, 7.997, 10.131], [8.912, 0.628, 1.984], [8.071, 8.112, 7.492], [7.346, 7.657, 5.017], [2.848, 0.238, 2.173], [2.092, 1.008, 9.533], [10.289, 1.884, 8.432], [1.929, 2.92, 3.897], [1.044, 9.075, 3.624], [9.92, 2.528, 0.435], [5.104, 2.359, 7.633], [10.136, 2.941, 5.639], [0.518, 10.682, 0.594], [5.908, 10.59, 2.885], [9.73, 9.864, 8.921], [7.965, 10.569, 4.221], [9.09, 5.713, 6.537], [2.09, 7.817, 5.694], [8.419, 0.161, 7.042], [6.947, 2.256, 5.397], [4.596, 1.505, 4.318], [4.411, 6.583, 4.71], [6.587, 7.91, 2.238], [9.651, 3.409, 3.046], [7.123, 2.235, 2.957], [0.908, 5.88, 2.186], [4.057, 8.751, 1.358], [3.968, 4.017, 5.169], [3.626, 0.18, 7.324], [1.667, 8.751, 9.644], [8.858, 9.206, 0.49], [8.216, 1.061, 9.9], [6.975, 5.736, 8.685], [9.837, 6.324, 3.863], [7.611, 2.838, 8.304], [0.385, 0.767, 3.129], [6.085, 4.791, 6.454], [9.023, 6.365, 1.408], [9.687, 7.24, 9.629], [9.104, 8.454, 3.012], [6.608, 10.387, 0.53], [10.135, 8.595, 6.062], [1.81, 5.635, 10.32], [2.276, 0.302, 5.134], [7.565, 3.158, 0.593], [9.137, 4.465, 9.672], [6.446, 5.618, 0.767], [5.475, 7.616, 6.993], [1.895, 2.841, 6.704], [1.058, 10.218, 7.598], [1.126, 5.13, 5.28], [3.381, 8.459, 7.754], [4.641, 1.798, 1.214]], "Sn": [[0.806, 1.797, 5.052], [3.466, 2.299, 2.839], [7.147, 6.45, 6.679], [5.662, 3.626, 0.921], [6.684, 1.22, 7.232], [4.744, 10.582, 1.198], [7.728, 9.762, 2.234], [7.889, 6.76, 3.211], [5.912, 4.001, 8.377], [8.146, 6.11, 10.423], [9.867, 4.666, 4.858], [8.226, 9.385, 5.762], [7.812, 9.932, 9.81], [5.21, 8.586, 8.787], [2.426, 6.954, 8.865], [1.033, 9.555, 5.583], [5.242, 7.286, 0.82], [5.958, 3.8, 4.64], [10.681, 8.948, 10.49], [9.954, 7.249, 7.597]], "W": [[8.666, 2.379, 1.98], [1.158, 10.32, 2.239], [9.128, 2.604, 9.608], [2.623, 10.468, 8.715], [2.514, 4.388, 6.12], [3.91, 7.839, 5.776], [2.21, 5.26, 1.171]]}}, "structure_relaxed_by_dft": {"cubic_cell_side_angstrom": 10.81, "positions_angstrom": {"Al": [[10.125, 0.225, 7.595], [4.038, 0.228, 5.505], [10.78, 7.541, 2.886], [6.43, 0.855, 4.176]], "O": [[4.148, 9.299, 4.858], [7.572, 4.975, 4.121], [4.936, 3.86, 2.799], [4.773, 3.89, 9.968], [4.244, 7.049, 9.764], [5.862, 10.793, 5.778], [4.079, 10.017, 9.85], [3.806, 6.02, 1.588], [10.51, 0.263, 5.783], [2.429, 3.588, 1.432], [0.875, 6.527, 7.773], [6.321, 10.216, 8.406], [3.191, 5.35, 7.528], [0.622, 8.412, 1.429], [6.662, 7.994, 10.051], [8.896, 0.643, 1.936], [8.025, 8.092, 7.462], [7.381, 7.605, 4.946], [2.816, 0.233, 2.155], [2.096, 1.044, 9.495], [10.26, 1.867, 8.375], [1.879, 2.883, 3.893], [0.945, 8.952, 3.638], [9.892, 2.557, 0.402], [5.034, 2.376, 7.506], [10.046, 2.9, 5.641], [0.505, 10.684, 0.568], [5.893, 10.563, 2.851], [9.695, 9.789, 8.874], [7.951, 10.549, 4.18], [9.064, 5.672, 6.546], [2.075, 7.755, 5.651], [8.371, 0.145, 7.015], [6.916, 2.25, 5.351], [4.558, 1.483, 4.274], [4.403, 6.521, 4.669], [6.639, 7.889, 2.208], [9.668, 3.387, 3.029], [7.092, 2.261, 2.9], [1.125, 6.098, 2.495], [4.051, 8.735, 1.383], [3.933, 3.981, 5.152], [3.607, 0.152, 7.28], [1.666, 8.742, 9.632], [8.824, 9.17, 0.49], [8.216, 1.03, 9.868], [6.928, 5.711, 8.636], [9.886, 6.335, 3.921], [7.525, 2.809, 8.288], [0.34, 0.703, 3.147], [6.055, 4.796, 6.391], [8.924, 6.144, 1.362], [9.639, 7.192, 9.605], [9.157, 8.457, 3.004], [6.581, 10.359, 0.499], [10.099, 8.534, 6.03], [1.703, 5.802, 10.45], [2.251, 0.247, 5.087], [7.532, 3.176, 0.537], [9.133, 4.445, 9.541], [6.346, 5.588, 0.704], [5.462, 7.601, 6.931], [1.879, 2.721, 6.701], [1.039, 10.185, 7.589], [1.127, 5.047, 5.348], [3.349, 8.41, 7.704], [4.585, 1.813, 1.188]], "Sn": [[0.761, 1.766, 5.045], [3.425, 2.324, 2.828], [7.136, 6.432, 6.619], [5.622, 3.623, 0.894], [6.63, 1.214, 7.189], [4.727, 10.572, 1.171], [7.723, 9.736, 2.212], [8.011, 6.715, 3.095], [5.823, 4.003, 8.308], [8.098, 6.014, 10.373], [9.797, 4.629, 4.852], [8.191, 9.348, 5.716], [7.775, 9.881, 9.752], [5.18, 8.566, 8.728], [2.422, 6.92, 8.876], [1.035, 9.499, 5.607], [5.259, 7.301, 0.809], [5.951, 3.812, 4.596], [10.623, 8.866, 10.46], [9.912, 7.218, 7.587]], "W": [[8.659, 2.398, 1.932], [1.137, 10.281, 2.187], [9.083, 2.593, 9.531], [2.603, 10.444, 8.696], [2.51, 4.296, 6.175], [3.904, 7.791, 5.728], [2.201, 5.356, 1.3]]}}, "run_times": ["melt and quench on the learned potential PET-MAD-S 1.6 (with VASP's single points, to correct its pressure), 6 runs (98 to 102 atoms): 2,033 to 4,803 s each on 16 vCPUs (AMD EPYC, Intel Xeon).", "r²SCAN+rVV10 relaxation in VASP, 6 runs (98 to 102 atoms): 303 to 3,990 s each on 16 vCPUs (AMD EPYC, Intel Xeon).", "r²SCAN response to a field in VASP, 4 runs (98 to 102 atoms): 1,471 to 3,350 s each on 16 vCPUs (AMD EPYC, Intel Xeon).", "r²SCAN+rVV10 force constants in VASP, 4 runs (98 to 102 atoms): 682 to 744 s each on 16 vCPUs (AMD EPYC, Intel Xeon).", "r²SCAN+rVV10 elastic constants in VASP, 6 runs (98 to 102 atoms): 1,141 to 2,550 s each on 16 vCPUs (AMD EPYC, Intel Xeon).", "HSE06 levels in VASP, 4 runs (98 to 102 atoms): 161 to 425 s each on 16 vCPUs (AMD EPYC, Intel Xeon).", "r²SCAN optical spectrum in VASP, 4 runs (98 to 102 atoms): 1,279 to 2,205 s each on 16 vCPUs (AMD EPYC, Intel Xeon)."]}